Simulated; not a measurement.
{"formula": "TiNbFe4", "space_group": "F-43m", "property": "relaxed structure and formation energy", "method": {"name": "r²SCAN", "program": "dft", "known_error": "On magnetic metals in our tests, it missed measured formation enthalpies by 0.08 eV per atom and volumes by 2% on average. Its competing phases and elements may have used any of our builds. Put on one zero, their energies agreed within 0.13 meV per atom in nine of ten, but about one magnetic run in fifty ended in another state."}, "notes": ["A learned potential took the relaxation's first steps, and DFT finished it. No distortion of lower symmetry was looked for, except any that an order of spins or orbitals brings, so the crystal may be unstable against one.", "The hull is built from a list of measured and predicted phases of these elements, in the same method. Most of those were relaxed by a learned potential and then loosely by DFT, which in a few left the potential's cell as it was.", "In our tests the cohesive energies of 22 transition metals missed by 0.4 eV per atom on average, and a compound carries its elements' errors in proportion.", "The states at the Fermi level are averaged over about 0.1 eV.", "The formation energy is relative to ω-Ti (lower in r²SCAN than its usual form), bcc Nb and ferromagnetic bcc Fe.", "r²SCAN puts the magnetic metals Cr, Fe and Co too low in energy beside many of their compounds, so one that has been made can seem unstable, most of all where that element is among its competing phases. In our tests, the formation energies of CoSb, Co₂P, Zr₂Co, HfCo₂, FeGe, FeSi and Cr₃Si lay about 0.1 to 0.2 eV per atom above measured ones, but those of Pt's alloys with Cr or Fe (CrPt₃, FePt, FePt₃ and Fe₃Pt) lay about as far below.", "r²SCAN can give a metal moments that are too large, or that the real one lacks, and can choose the wrong order."], "caution": "Some of these results are doubtful; see the notes after them.", "structure": {"cell": {"a": 6.853}, "sites": [["Ti", "4a", 0, 0, 0], ["Nb", "4c", 0.25, 0.25, 0.25], ["Fe", "16e", 0.6252, 0.6252, 0.6252]], "relaxed_in": "r²SCAN", "before_relaxation": {"source": "a calculated one from the Alexandria database", "space_group": "F-43m", "cell": {"a": 6.789}, "sites": [["Ti", "4a", 0, 0, 0], ["Nb", "4c", 0.25, 0.25, 0.25], ["Fe", "16e", 0.6253, 0.6253, 0.6253]]}}, "values": {"formation_energy_eV_per_atom": -0.108, "energy_above_hull_meV_per_atom": 15, "cohesive_energy_eV_per_atom": 5.07, "band_gap_eV": 0.0, "states_at_fermi_level_per_eV_per_atom": 0.82, "unenhanced_sommerfeld_coefficient_mJ_per_K2_per_mol_of_atoms": 1.94, "density_g_per_cm3": 7.52, "volume_Å3_per_atom": 13.41, "magnetic_order": "ferrimagnetic", "kind_of_order_is_decided_in_this_method": true, "net_moment_μB_per_formula_unit": 7.25, "dimensions_of_bonding": 3, "is_polar": false, "nearest_neighbours_Å": {"Fe–Fe": 2.42, "Nb–Fe": 2.84, "Ti–Fe": 2.84}, "neighbours": {"Ti": "12 Fe at 2.84 Å and 4 Nb at 2.97 Å", "Nb": "12 Fe at 2.84 Å and 4 Ti at 2.97 Å", "Fe": "6 Fe (3 at 2.42 and 3 at 2.43 Å), 3 Ti at 2.84 Å and 3 Nb at 2.84 Å [icosahedron]"}, "lowest_mixture_of_other_formulas": [{"formula": "TiFe2", "space_group": "Fd-3m", "share_of_atoms": 0.5, "formation_energy_eV_per_atom": -0.218, "structure_is_by_analogy": true}, {"formula": "Nb6Fe7", "space_group": "R-3m", "share_of_atoms": 0.283, "formation_energy_eV_per_atom": -0.033, "structure_is_from": "the Materials Project"}, {"formula": "NbFe5", "space_group": "F-43m", "share_of_atoms": 0.217, "formation_energy_eV_per_atom": -0.019, "structure_is_from": "Alexandria"}], "energy_above_that_mixture_meV_per_atom": 15}, "notes_on_the_results": {"notes": ["The TiFe₂ in the mixture lies 7 meV per atom below a measured form, which is in space group P6_3/mmc (COD 1539904).", "Learned potentials relaxed some other structures of this formula and put them higher, and DFT didn't calculate them, so one may still be lower. The nearest is in space group P-3m1, and is estimated to lie about 15 meV per atom higher.", "The relaxed crystal is itself among the listed phases, one from Alexandria."]}, "run_times": {"relaxation_and_ground_state": ["The learned potential PET-OMat, first guess at the structure, which DFT may not use (6 atoms): 7 s on 4 vCPUs (AMD EPYC).", "r²SCAN single point (6 atoms, 5×5×5 k-mesh, spin-polarised): 12 s on 4 vCPUs (AMD EPYC).", "r²SCAN relaxation (6 atoms, 8×8×8 k-mesh, spin-polarised, 6 steps): 19 s on 4 vCPUs (AMD EPYC).", "r²SCAN relaxation (6 atoms, 8×8×8 k-mesh, spin-polarised, 6 steps): 22 s on 16 vCPUs (AMD EPYC).", "r²SCAN single point, 14 runs: from 6 s (6 atoms, 8×8×8 k-mesh, light settings) to 43 s (6 atoms, 1,152 k-points, spin-polarised) on 4 vCPUs (AMD EPYC), summing to 4.4 min.", "r²SCAN single point (12 atoms, 256 k-points, spin-polarised, light settings): 30 s on 16 vCPUs (AMD EPYC).", "r²SCAN single point with band energies (6 atoms, 10×10×10 k-mesh, bands at 108 k-points, spin-polarised): 24 s on 4 vCPUs (AMD EPYC).", "Together these used 35 vCPU-minutes."]}}